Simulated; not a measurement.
{"formula": "Y3ScO6", "space_group": "Cmc2_1", "property": "point defect", "of": {"defect": "N on O's site", "site": ["O", "4a", 0, 0.4825, 0.8346]}, "method": {"name": "HSE06 supercell at one k-point, with the atoms held where r²SCAN left them after a search in PBEsol, and corrected for its size", "program": "VASP 6.6.1, with our DFT code for the band gap and the permittivities, and pydefect 0.10.1 for the correction"}, "notes": ["Each charge's spin was chosen at a k-point that splits degenerate levels, and in PBEsol unless another came close there, so a higher one may be the true one. Only the nearest neighbours are listed, so longer bonds may be left out.", "The remaining notes are on the crystal's structure and ground state.", "The gap in r²SCAN is typically 20 to 30% too narrow, by our tests."], "caution": "Some of these results are doubtful; see the notes after them.", "structure": {"cell": {"a": 8.909, "b": 10.938, "c": 5.533}, "sites": [["Y", "4a", 0, 0.1028, 0], ["Y", "8b", 0.1998, 0.3874, 0.053], ["Sc", "4a", 0, 0.3388, 0.57], ["O", "4a", 0, 0.2775, 0.2254], ["O", "4a", 0, 0.4825, 0.8346], ["O", "8b", 0.1557, 0.2477, 0.7494], ["O", "8b", 0.1608, 0.0147, 0.2743]], "relaxed_in": "r²SCAN", "starting_structure": "a calculated one from the Alexandria database"}, "values": {"host_band_gap_eV": 5.39, "stable_charges": [3, 2, 1, 0, -1], "transition_levels": [{"charges": "+3/+2", "above_valence_band_eV": 0.47, "below_conduction_band_eV": 4.92}, {"charges": "+2/+1", "above_valence_band_eV": 1.12, "below_conduction_band_eV": 4.27}, {"charges": "+1/0", "above_valence_band_eV": 1.59, "below_conduction_band_eV": 3.8}, {"charges": "0/-1", "above_valence_band_eV": 2.06, "below_conduction_band_eV": 3.34}]}, "ground_state": {"method": "r²SCAN", "program": "our DFT code", "energy_above_hull_meV_per_atom": 66, "magnetic_order": "none"}, "notes_on_the_results": {"notes": ["Charges from +3 to −1 were calculated, in a supercell of 80 atoms whose images lie 10.5 Å apart. There, at one mean-value k-point, away from Γ, VASP relaxed 18 defect structures with PBEsol, and then, with r²SCAN, the best at each charge that the defect held. A relaxation stops, often at its first step in the second functional, once it is predicted to gain under 4 meV more in the first or 8 meV in the second, and that gain is counted. One that runs out of steps may have up to 50 meV left. The size correction (after Kumagai and Oba) uses a static permittivity of 14.4 to 17.9 by axis. Of three sites it is on the one that is lowest at a charge of −1, by 0.68 and 0.74 eV in PBEsol. Its other charges were started only there, and on another site its levels may differ. Of the four sites that O has, only three were calculated.", "VASP then ran HSE06 on five of the defect's structures and on the perfect cell, with the atoms held. Those are the states that were stable in r²SCAN or might become so, and the hybrid hasn't tested any other charge. The valence-band top is the perfect cell's highest level, moved by r²SCAN's step from its k-point to the true top, and the gap of 5.4 eV is HSE06's by our DFT code.", "As the Fermi level rises through the gap, the defect's charge goes from +3 to +2, then +1, then 0, then −1. (+3/+2) lies 0.47 eV above the valence-band top and 4.92 eV below the conduction-band bottom. (+2/+1) lies 1.12 eV above the valence-band top and 4.27 eV below the conduction-band bottom. (+1/0) lies 1.59 eV above the valence-band top and 3.80 eV below the conduction-band bottom. (0/−1) lies 2.06 eV above the valence-band top and 3.34 eV below the conduction-band bottom.", "Counting from the valence-band top, the study from r²SCAN's energies, in the same gap, has (+3/+2) at 0.57 eV; (+2/+1) at 1.11 eV; (+1/0) at 1.35 eV; (0/−1) at 2.10 eV.", "At a charge of −1, it has 2 Sc at 2.14 to 2.28 Å and 4 Y at 2.39 to 2.63 Å, where O had 2 Sc at 2.15 to 2.35 Å and 4 Y at 2.39 to 2.76 Å. At a charge of 0, with one unpaired electron and 67% of the atoms' spin on one N, it has 2 Sc at 2.27 Å, 4 Y at 2.47 to 2.72 Å and 2 O at 2.57 to 2.75 Å, where O had 2 Sc at 2.15 to 2.35 Å, 4 Y at 2.39 to 2.76 Å and 2 O at 2.69 to 2.79 Å. At a charge of +1, it has 1 O at 1.56 Å, 1 Sc at 2.23 Å and 2 Y at 2.63 Å, where O had 2 Sc at 2.15 to 2.35 Å and 4 Y at 2.39 to 2.76 Å (of which 2 Y are now 2.65 Å away and 1 Sc is now 2.40 Å away), and lies 0.4 Å off the site, and one O atom has moved 0.7 Å towards the defect's site. At a charge of +2, with one unpaired electron and 62% of the atoms' spin on one N, it has 1 O at 1.40 Å, 1 Sc at 2.28 Å and 2 Y at 2.83 Å, where O had 2 Sc at 2.15 to 2.35 Å and 4 Y at 2.39 to 2.76 Å (of which 2 Y are now 2.67 Å away and 1 Sc is now 2.46 Å away), and lies 0.3 Å off the site, and one O atom has moved 1.0 Å towards the defect's site. At a charge of +3, with two unpaired electrons and 60% of the atoms' spin on one N, it has 1 O at 1.30 Å, 1 Sc at 2.48 Å and 2 Y at 2.91 to 2.94 Å, where O had 2 Sc at 2.15 to 2.35 Å and 4 Y at 2.39 to 2.76 Å (of which 2 Y are now 2.69 Å away and 1 Sc is now 2.49 Å away), and lies 0.3 Å off the site, and one O atom has moved 1.1 Å towards the defect's site.", "At a charge of +3, HSE06 leaves a force of 1.3 eV/Å, net of any in the perfect cell, on an atom, so that state might gain up to some tenths of an eV by relaxing.", "In the study in r²SCAN, the last hole at a charge of +3 is bound hardly more deeply, if at all, than one that traps itself in the perfect crystal, which gains 0.55 eV with its self-interaction avoided. So it may belong or pass to the host, and that charge may not be stable. HSE06 often makes so wide a gap too narrow, by a few tenths of an eV or, in the widest, by over 2 eV, so levels may lie further from one edge or both than is given, and one just inside the true gap may be missed.", "The remaining notes are on the crystal's structure and ground state.", "The crystal lies 66 meV per atom above another structure of this formula, one built by analogy with a form of Ho₃ScO₆, in space group R-3."], "on_the_method": {"known_error": "Only two deep acceptors' levels were checked, which were 0.06 and 0.13 eV deeper than measured."}}, "run_times": {"this_property": ["Our DFT code, r²SCAN single point (20 atoms, 36 k-points): 12 s on 4 vCPUs (AMD EPYC).", "Our DFT code, HSE06 single point with band energies (20 atoms, 36 k-points, bands at 3 k-points): 87 s on 16 vCPUs (AMD EPYC).", "Our DFT code, r²SCAN single point with band energies (20 atoms, 64 k-points, bands at 4 k-points): 14 s on 4 vCPUs (AMD EPYC).", "Our DFT code, r²SCAN DFPT Γ-point phonons, permittivity and Born charges with their ground state (20 atoms, 36 k-points, further k-points of its own for the field's response): 52 s on 16 vCPUs (AMD EPYC).", "pydefect, finite-size charge corrections, 23 runs: 2 to 3 s each on 4 vCPUs, summing to 50 s.", "Its runs, timed or not, include those on the perfect crystal, and the semilocal search for the defect's structures."]}}